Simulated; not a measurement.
{"formula": "BiAlO3", "space_group": "R3m", "property": "second-order optical susceptibility", "method": {"name": "r²SCAN perturbation theory to third order, for the electrons at low frequency with the ions held", "program": "The DFT code, with our own scripts for the figures over directions", "known_error": "In our tests on 17 crystals with gaps over 1.5 eV in r²SCAN, a main entry was typically 15% from the one measured with infrared light and at worst 3 times it, in NaNO₂, and small entries were far rougher."}, "notes": ["The response has local fields but no excitons, and keeps r²SCAN's own gap, which is about 3.2 eV on its k-mesh, though a mesh can miss the band edges.", "d is half of χ⁽²⁾, in Voigt's notation with x along a and z along c. Symmetry, and Kleinman's at low frequency, gives the entries that aren't listed, and all change sign in the inverted crystal.", "A powder's d is Kurtz and Perry's root mean square over orientations, which ignores phase matching. The largest d is a size, without its sign.", "Where a cation has a lone pair, as Pb, Bi and Sn can, r²SCAN can greatly overstate the polar distortion, as it did in PbTiO₃ and Sn₂P₂S₆.", "The tests that give the known error had no compound of Bi.", "The values leave out spin–orbit coupling.", "The remaining notes are on the crystal's structure and ground state.", "A measured crystal that otherwise matches it is reported with a distortion to a lower symmetry, which the calculated one lacks.", "The measured crystal that matches it was made under high pressure, and may be only metastable at normal pressure.", "With spin–orbit coupling a gap in r²SCAN is usually too narrow, so it needn't be nearer the real one than the gap without."], "caution": "The crystal's structure or ground state is in some doubt; see the notes after the results.", "values": {"powder_d_pm_per_V": 12.2, "largest_d_with_pump_and_harmonic_polarised_alike_pm_per_V": 17.4, "light_polarised_for_that_d": "at θ = 60° from z and φ = 30° from x", "d_pm_per_V": {"d31": -11.2, "d22": 7.32, "d33": -0.41}, "refractive_indices_for_light_polarised": {"across c": 2.328, "along c": 2.253}, "miller_ratio_pm_per_V": 0.152}, "structure": {"cell": {"a": 5.375, "c": 6.728}, "sites": [["Bi", "3a", 0, 0, 0], ["Al", "3a", 0, 0, 0.4416], ["O", "9b", 0.161, 0.839, 0.2483]], "relaxed_in": "r²SCAN", "starting_structure": "a calculated one from the Open Quantum Materials Database"}, "ground_state": {"method": "r²SCAN", "program": "dft", "energy_above_hull_meV_per_atom": 57, "magnetic_order": "none"}, "notes_on_the_results": {"notes": ["Miller's ratio is the powder's d over the cube of the mean linear susceptibility. The run bounds its own numerical error at 0.04 pm/V in an entry of d.", "The remaining notes are on the crystal's structure and ground state.", "The crystal's relaxation began in space group Cm with 5 atoms in the primitive cell, and ended within 0.03 Å of the higher symmetry of space group R3m.", "Another structure of this formula, one built by analogy with a form of BiGaO₃, in space group Pcca, lies 10 meV per atom below the crystal.", "Without spin–orbit coupling, a wide gap in r²SCAN of an oxide of Bi is typically within about 10% of the measured edge of absorption."]}, "run_times": {"this_property": ["r²SCAN DFPT Raman tensors and χ⁽²⁾ with their ground state (5 atoms, 4×4×4 k-mesh, 7×7×7 k-mesh for the density and further k-points of its own for the field's response): 30 s on 16 vCPUs (AMD EPYC)."]}}